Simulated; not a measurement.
{"formula": "TiO2", "space_group": "I4_1/amd", "property": "point defect", "of": {"defect": "Ca on Ti's site"}, "method": {"name": "DD-RSH-CAM supercell at one k-point, with the atoms relaxed from where r²SCAN left them after a search in PBEsol, and corrected for its size, with r²SCAN's changes of energy in a larger supercell of 144 atoms", "program": "VASP 6.6.1, with our DFT code for the band gap and the permittivities, and pydefect 0.10.1 for the correction", "known_error": "This sort of defect wasn't checked systematically, but donors' levels deeper than 0.1 eV were 0.4 eV from measured ones on average, and anion vacancies' 0.2 eV; those tests had no larger supercell and no relaxation in the hybrid. This method failed a later check on impurities of many sorts, though it would have passed without the cases in Ge. It missed 6 of 24 measured levels, and we allowed at most a fifth. With each missed one put at a band edge, it was off by 19% of the gap on average, and a guess of mid-gap by 28%. That leaves out 82 more, which it hadn't settled or hadn't been run for. Of the 17 in hosts other than Ge it missed 3, and was off by 14%, against that guess's 25%."}, "notes": ["Charges from +2 to −2 were calculated, in a supercell of 72 atoms whose images lie 9.6 Å apart. There, at one mean-value k-point, away from Γ, VASP relaxed 21 defect structures with PBEsol, and then, with r²SCAN, the best at each charge that the defect held. A relaxation stops, often at its first step in the second functional, once it is predicted to gain under 4 meV more in the first or 8 meV in the second, and that gain is counted. One that runs out of steps may have up to 50 meV left. The size correction (after Kumagai and Oba) uses a static permittivity of 27 to 57 by axis.", "This Ca has no valence electron left to give once the defect's charge is −2, so at +2 the further holes are on the host's atoms. Only the nearest neighbours are listed, so longer bonds may be left out.", "The remaining notes are on the crystal's structure and ground state.", "The gap in r²SCAN is typically 20 to 30% too narrow, by our tests."], "caution": "Some of these results are doubtful; see the notes after them.", "values": {"host_band_gap_eV": 4.64, "stable_charges": [2, -1, -2], "transition_levels": [{"charges": "+2/-1", "above_valence_band_eV": 1.5, "below_conduction_band_eV": 3.14}, {"charges": "-1/-2", "above_valence_band_eV": 1.98, "below_conduction_band_eV": 2.67}], "capture_of_a_carrier": {"charge_before": -1, "captures": "electron", "zero_phonon_line_eV": 2.67, "relaxation_energy_eV": 1.78, "mean_phonon_energy_meV": 55, "huang_rhys_factor": 32.6, "classical_barrier_to_nonradiative_capture_eV": 0.11, "emission_peak_if_radiative_eV": 0.89, "emission_width_at_300_K_eV": 0.83}}, "structure": {"origin_choice": 2, "cell": {"a": 3.778, "c": 9.583}, "sites": [["Ti", "4a", 0, 0.75, 0.125], ["O", "8e", 0, 0.25, 0.0823]], "relaxed_in": "r²SCAN", "starting_structure": "a measured one from the Crystallography Open Database"}, "ground_state": {"method": "r²SCAN", "program": "our DFT code", "energy_above_hull_meV_per_atom": 0, "magnetic_order": "none"}, "notes_on_the_results": {"notes": ["VASP then relaxed the perfect cell and five of the defect's structures in DD-RSH-CAM, on the same lattice. The perfect cell's atoms moved by up to 0.02 Å, which gained 0.13 eV, and the defect's structures were given the same moves beforehand. The valence-band top is the perfect cell's highest level, moved by r²SCAN's step from its k-point to the true top. The gap of 4.64 eV is DD-RSH-CAM's by our DFT code on r²SCAN's structure, plus the 0.07 eV by which relaxing widened it at the cell's k-point. DD-RSH-CAM's share of exact exchange falls from 100% at short range to 17% at long range, which is the inverse of the crystal's electronic permittivity, and is half way between at 0.3 Å. Where a band edge is made of d levels whose shell isn't full, DD-RSH-CAM's gap can be far too wide: by 1 to 3 eV in the monoxides from MnO to NiO (Liu et al., 2020, J. Phys.: Condens. Matter 32, 015502). In our tests it is 0.7 eV too wide in TiO₂, whose shell is empty, and in LiCoO₂, whose cobalt has no moment, it is 6.5 eV where HSE06 gives 4.2.", "With r²SCAN, VASP also relaxed the states that are stable or nearly so in a larger supercell, of 144 atoms whose images lie 12.2 Å apart, and corrected them likewise. That changed their energies by −0.06 eV at +2, +0.02 eV at 0, +0.04 eV at −1 and +0.06 eV at −2. DD-RSH-CAM wasn't run in that cell, and its energies at those charges are given the same changes.", "As the Fermi level rises through the gap, the defect's charge goes from +2 to −1, then −2. (+2/−1) lies 1.50 eV above the valence-band top and 3.14 eV below the conduction-band bottom. It takes more than one electron at once (negative U), and there the charge +1 lies 0.19 eV higher and 0 lies 1.04 eV higher. (−1/−2) lies 1.98 eV above the valence-band top and 2.67 eV below the conduction-band bottom.", "Counting from the valence-band top, the study from r²SCAN's energies, in HSE06's gap of 3.6 eV, has (+2/−2) unsettled at 0.97 eV.", "At a charge of −2, it has 6 O at 2.15 to 2.27 Å, where Ti had 6 O at 1.94 to 1.97 Å. At a charge of −1, with one unpaired electron and 78% of the atoms' spin on one O, it has 6 O at 2.15 to 2.34 Å, where Ti had 6 O at 1.94 to 1.97 Å. At a charge of +2, it has 6 O at 2.11 to 2.41 Å, where Ti had 6 O at 1.94 to 1.97 Å, and one O atom has moved 1.5 Å off its site, and two O have formed a bond of 1.40 Å.", "The defect's own relaxation in DD-RSH-CAM gained 0.28 eV at +2, 0.26 eV at +1, 0.12 eV at 0, 0.09 eV at −1 and 0.05 eV at −2.", "At a charge of −1 the defect can capture an electron from the conduction-band bottom, which frees 2.67 eV. The atoms then move, by 3.0 amu^½ Å in mass-weighted distance, and give 1.78 eV to phonons, so the emission peaks at 0.89 eV. Of that relaxation, 0.30 eV is the correction for the cell's size, mostly for the ions' polarisation beyond it. The motion and its forces are only those within the cell. By the forces that set off that motion, the phonons' mean energy is 55 meV, and so the Huang–Rhys factor is 33. That makes the band 0.73 eV wide at half its height in the cold, and 0.83 eV at 300 K. The two states' parabolas cross 0.11 eV up, which is the classical barrier to capture without light. Any error in DD-RSH-CAM's gap passes into these energies. Stiff modes rule the phonons' mean energy, so the Huang–Rhys factor is a lower bound. This hybrid's light wasn't checked against measurement.", "The functionals r²SCAN, HSE06 and DD-RSH-CAM agree that this defect can turn positive (a donor level) or negative (an acceptor level), but not on its charges: in r²SCAN and HSE06 it is stable at a charge of +2 and −2; in DD-RSH-CAM at +2, −1 and −2. A level counts here however deep it is, and needn't dope the crystal. Further charges may be stable in r²SCAN and HSE06. The one level that can be compared is (+2/−2): r²SCAN and HSE06 put it 27% and 31% of the way up their gaps, and differ by 4% of the gap. These results aren't independent: each hybrid starts from r²SCAN's structures and spins and tries no other charge, and r²SCAN takes HSE06's band edges."]}, "run_times": {"this_property": ["Our DFT code, r²SCAN DFPT permittivity and Born charges with their ground state (6 atoms, 200 k-points, further k-points of its own for the field's response): 10 s on 4 vCPUs (AMD EPYC).", "Our DFT code, RPA@r²SCAN dielectric matrix at one q-point with its ground state (6 atoms, 9 k-points, 614 empty bands, 150 eV screening cutoff): 5 s on 4 vCPUs (AMD EPYC).", "Our DFT code, DD-RSH-CAM single point (6 atoms, 147 k-points): 11 s on 16 vCPUs (AMD EPYC).", "Our DFT code, DD-RSH-CAM's screened stand-in single point with band energies (6 atoms, 147 k-points, bands at 5 k-points): 33 s on 16 vCPUs (AMD EPYC).", "Our DFT code, r²SCAN single point (6 atoms, 147 k-points): 3 s on 4 vCPUs (AMD EPYC).", "Our DFT code, HSE06 single point with band energies (6 atoms, 147 k-points, bands at 5 k-points): 23 s on 16 vCPUs (AMD EPYC).", "Our DFT code, r²SCAN single point with band energies (6 atoms, 243 k-points, bands at 4 k-points): 7 s on 4 vCPUs (AMD EPYC).", "Our DFT code, r²SCAN DFPT Γ-point phonons, permittivity and Born charges with their ground state (6 atoms, 200 k-points, further k-points of its own for the field's response): 23 s on 4 vCPUs (Intel Xeon).", "pydefect, finite-size charge corrections, 33 runs: 2 to 4 s each on 4 vCPUs, summing to 75 s.", "Its runs, timed or not, include those on the perfect crystal, and the semilocal search for the defect's structures."]}}